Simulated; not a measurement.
{"formula": "Li2MnBr5", "space_group": "Cm", "property": "magnetic ground state among collinear orders", "method": {"name": "r²SCAN+U+rVV10 (U = 1.7 eV on Mn)", "program": "dft", "known_error": "On oxides and halides with a U in our tests, it told rightly whether a magnet has a net moment or is an antiferromagnet in 158 of 184, missed measured ordered moments by 0.3 μB on average, and gave an order to 10 of 11 that really have none. Its competing phases and elements may have used any of our builds. Put on one zero, their energies agreed within 0.13 meV per atom in nine of ten, but about one magnetic run in fifty ended in another state."}, "notes": ["The moments are spins alone, and a site's is that within a sphere whose radius is about 0.4 of its atom's shortest bond.", "A label such as Br1 counts that element's sites, in the structure's order.", "In our tests on five chlorides and bromides, the gap in r²SCAN with a U was up to 1.5 eV too narrow."], "caution": "Some of these results are doubtful; see the notes after them.", "values": {"magnetic_order": "antiferromagnetic", "kind_of_order_is_decided_in_this_method": true, "net_moment_μB_per_formula_unit": 0.0, "site_moments_μB": {"Mn": [3.96, -3.96], "Br1": [0.04, -0.04], "Br2": [0.06, -0.06], "Br3": [0.06, -0.06], "Br4": [0.06, -0.06]}, "list_of_orders": [{"order": "the ground state's order (spins opposed in all of the Mn–Mn pairs at 6.05 Å and all at 6.60 Å)", "energy_meV_per_magnetic_atom": -11.4}, {"order": "spins opposed in all of the Mn–Mn pairs at 6.05 Å and half at 6.60 Å", "energy_meV_per_magnetic_atom": -11.0}, {"order": "spins opposed in all of the Mn–Mn pairs at 6.05 Å and none at 6.60 Å", "energy_meV_per_magnetic_atom": -10.7}, {"order": "spins opposed in none of the Mn–Mn pairs at 6.05 Å and half at 6.60 Å", "energy_meV_per_magnetic_atom": -0.6}, {"order": "parallel spins", "energy_meV_per_magnetic_atom": 0}]}, "structure": {"cell": {"a": 10.416, "b": 8.422, "c": 6.048, "beta": 127.03}, "sites": [["Li", "4b", 0, 0.2112, 0], ["Mn", "2a", 0.2018, 0, 0.8148], ["Br", "2a", 0.186, 0, 0.3649], ["Br", "2a", 0.4975, 0, 0.1495], ["Br", "2a", 0.9126, 0, 0.6028], ["Br", "4b", 0.2051, 0.289, 0.8718]], "relaxed_in": "r²SCAN+U+rVV10 (U = 1.7 eV on Mn)", "starting_structure": "a calculated one from the Alexandria database"}, "ground_state": {"method": "r²SCAN+U+rVV10", "program": "dft", "energy_above_hull_meV_per_atom": 76}, "notes_on_the_results": {"notes": ["By their coarse meshes of k-points, the list's energies can be several meV off.", "Spins are opposed in all of the Mn–Mn pairs at 6.05 Å and in all at 6.60 Å. The spins form alternating (001) layers, 4.8 Å apart. With its spins parallel, the net moment is 4.00 μB per formula unit, which counts the spin outside the spheres too.", "This is the lowest state found from six collinear starts. The list's distances and energies, per Mn, are from rougher runs with fewer k-points, on the structure relaxed from parallel spins. With the full k-points, and relaxed only where that promised a gain, this state lies 10.6 meV per Mn below parallel spins. Relaxing this order promised next to no gain, so its structure is the one to which the parallel start relaxed. The list leaves out further states, from +0.6 up.", "The electrons with a U may settle in several states, and this is the lowest that a search found in this cell."]}}